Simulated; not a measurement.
{"formula": "NaAgBe2Cl6", "space_group": "C2/c", "property": "spin–orbit splittings at the band edges", "method": {"name": "r²SCAN with spin–orbit coupling", "program": "dft", "known_error": "In our tests on 11 semiconductors with no atom heavier than tellurium, r²SCAN's split-off energies were typically 5% under the measured ones (in Carrier and Wei, arXiv:cond-mat/0403409), while its gaps are usually too narrow, and its spin splittings have had only one test against measurement (Sakano et al., arXiv:1205.3005)."}, "notes": ["The bands, and so the gap, were made self-consistent with spin–orbit coupling, with no atom moved.", "The crystal has an inversion, which with time reversal keeps every level twofold, so no band's spins are split.", "Coordinates of k are in the reciprocal axes of the conventional cell.", "The remaining notes are on the crystal's structure and ground state.", "r²SCAN puts Cu's and Ag's filled d levels too high, so such a compound's gap is typically 1 to 2 eV too narrow, and can close."], "values": {"r²SCAN_gap_without_the_coupling_eV": 4.21, "r²SCAN_gap_with_the_coupling_eV": 4.19, "valence_top_at": "near k = (0.33, 0.33, −0.33)", "conduction_bottom_at": "Γ", "valence_spin_splitting_meV": 0, "valence_spin_splitting_coefficient_α_eV_Å": 0, "conduction_spin_splitting_meV": 0, "conduction_spin_splitting_coefficient_α_eV_Å": 0}, "structure": {"cell": {"a": 12.208, "b": 11.625, "c": 6.218, "beta": 101.93}, "sites": [["Na", "4e", 0, 0.2103, 0.25], ["Ag", "4e", 0, 0.6039, 0.25], ["Be", "8f", 0.2071, 0.0831, 0.7853], ["Cl", "8f", 0.1254, 0.4118, 0.1581], ["Cl", "8f", 0.1377, 0.2265, 0.6507], ["Cl", "8f", 0.1496, 0.0558, 0.0781]], "relaxed_in": "r²SCAN", "starting_structure": "a calculated one from the Alexandria database"}, "ground_state": {"method": "r²SCAN", "program": "dft", "energy_above_hull_meV_per_atom": 24, "magnetic_order": "none"}, "notes_on_the_results": {"notes": ["Without the coupling, neither edge is a threefold level that lies clear of the other bands, so no split-off energy is given."]}, "run_times": {"this_property": ["r²SCAN+SOC single point with band energies (20 atoms, 24 k-points, with a search for the band edges over many further k-points): 19 s on 16 vCPUs (Intel Xeon)."]}}